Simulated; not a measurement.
{"formula": "YNiGe3", "space_group": "Cmmm", "property": "sound speeds, the Debye temperature, and rough estimates of the thermal conductivity", "method": {"name": "Christoffel's equation for sound, starting from the crystal as relaxed in LAK", "program": "VASP 6.6.1", "in_general": "The elastic constants, from strained cells in the ground state's own method, give the speeds and the Debye temperature. Cahill's model gives the conductivity of a glass, and Slack's formula a rough one for the crystal, with no scattering calculated and the anharmonicity guessed from Poisson's ratio. In our test on 51 measured crystals, with r²SCAN's elastic constants, Slack's was typically off by a factor of 2.6, either way. The ground state's own program gives the stresses. Our own scripts fit the elastic constants to them, and apply the published formulas."}, "values": {"longitudinal_sound_speed_of_a_polycrystal_in_km/s": null, "shear_sound_speed_of_a_polycrystal_in_km/s": null, "Debye_mean_of_the_sound_speeds_in_km/s": null, "highest_sound_speed_in_any_direction_in_km/s": null, "lowest_sound_speed_in_any_direction_in_km/s": null, "acoustic_impedance_of_a_polycrystal_in_MRayl": null, "Debye_temperature_from_the_elastic_constants_in_K": null, "least_lattice_thermal_conductivity_at_300_K_by_Cahill's_model_in_W/(m_K)": null, "lattice_thermal_conductivity_at_300_K_by_Slack's_formula_in_W/(m_K)": null}, "structure": {"cell": {"a": 4.134, "b": 21.754, "c": 4.14}, "sites": [["Y", "4i", 0, 0.1692, 0], ["Ni", "4j", 0, 0.3899, 0.5], ["Ge", "4i", 0, 0.4425, 0], ["Ge", "4j", 0, 0.0577, 0.5], ["Ge", "4j", 0, 0.2834, 0.5]], "relaxed_in": "LAK", "starting_structure": "a calculated one from the Materials Project"}, "notes_on_the_results": {"notes": ["Sound, from the elastic constants by VASP's LAK: not settled, since a strained cell's calculation failed."]}, "run_times": {"this_calculation": ["The learned potential PET-OMat, finite-difference Hessian to precondition DFT's relaxation, 6 runs (10 atoms): 9 to 12 s each on 4 vCPUs (AMD EPYC), summing to 62 s.", "VASP, LAK relaxation in a fixed cell for the elastic constants, 5 runs (10 atoms, 14×14×14 k-mesh): from 2.1 h (3 steps) to 9.9 h (10 steps) on 32 vCPUs, summing to 28 h.", "VASP, LAK relaxation in a fixed cell for the elastic constants, unfinished (10 atoms, 14×14×14 k-mesh): 10 h on 32 vCPUs (AMD EPYC).", "Together these used 1201 vCPU-hours."]}}